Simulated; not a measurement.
{"formula": "CaLaCrWO6", "space_group": "Pc", "property": "relaxed structure and formation energy", "method": {"name": "r²SCAN+U (U = 1 eV on Cr and 3 eV on W)", "program": "dft", "known_error": "On oxides and halides with a U in our tests, it missed measured formation enthalpies by 0.03 eV per atom and volumes by 1% on average. Its competing phases and elements may have used any of our builds. Put on one zero, their energies agreed within 0.13 meV per atom in nine of ten, but about one magnetic run in fifty ended in another state."}, "notes": ["A learned potential took the relaxation's first steps, and DFT finished it. No distortion of lower symmetry was looked for, except any that an order of spins or orbitals brings, so the crystal may be unstable against one.", "The values with spin–orbit coupling rest on a further run, with no atom moved and the spins started along c. All the others leave it out.", "The hull is built from a list of measured and predicted phases of these elements, in the same method. Most of those were relaxed by a learned potential and then loosely by DFT, which in a few left the potential's cell as it was.", "The energies of the metals with a U, and of O₂, F₂ and Cl₂, each have a shift that is fitted to measured formation enthalpies.", "A label such as O1 counts that element's sites, in the structure's order.", "The formation energy is relative to fcc Ca, double hcp La, Cr's fitted energy, W's fitted energy and O₂'s fitted energy.", "Our list of phases has no other structure of this formula, so none was compared.", "The relaxed crystal is itself among the listed phases, one from the Materials Project.", "The formation energy isn't corrected for spin–orbit coupling.", "The gap in r²SCAN+U may be too narrow, but a U on Mo or W can also open a gap in a crystal that is really a metal.", "The magnetic orders were compared without spin–orbit coupling, which is strong on W, and can change which is lowest.", "r²SCAN+U can choose the wrong magnetic order, or give one to a crystal that really has none."], "caution": "Some of these results are doubtful; see the notes after them.", "values": {"formation_energy_eV_per_atom": -2.881, "energy_above_hull_meV_per_atom": 74, "band_gap_eV": 1.38, "gap_is_direct": false, "least_direct_gap_eV": 1.47, "density_g_per_cm3": 7.06, "volume_Å3_per_atom": 12.01, "magnetic_order": "ferrimagnetic", "kind_of_order_is_decided_in_this_method": true, "net_moment_μB_per_formula_unit": 1.0, "band_gap_with_spin_orbit_eV": 1.28, "dimensions_of_bonding": 3, "is_polar": true, "nearest_neighbours_Å": {"Cr–O": 1.96, "W–O": 2.0, "Ca–O": 2.38, "La–O": 2.39}, "neighbours": {"Ca": "8 O at 2.38 to 2.76 Å [2 more O at 3.19 to 3.25 Å]", "La": "8 O at 2.39 to 2.77 Å [2 more O at 3.14 to 3.16 Å]", "Cr": "6 O at 1.96 to 2.02 Å [CrO₆ octahedron]", "W": "6 O at 2.00 to 2.09 Å [WO₆ octahedron]", "O1 and O3": "1 Cr at 1.96 to 2.01 Å, 1 W at 2.01 to 2.08 Å (Cr–O–W 153 to 156°), 1 La at 2.39 to 2.43 Å and 2 Ca at 2.58 to 2.76 Å", "O2 and O6": "1 Cr at 1.98 to 2.02 Å, 1 W at 2.03 to 2.09 Å (Cr–O–W 151 to 153°), 1 Ca at 2.38 to 2.40 Å and 2 La at 2.65 to 2.77 Å", "O4 and O5": "1 Cr at 1.98 to 1.99 Å, 1 W at 2.00 to 2.01 Å (Cr–O–W 151 to 154°), 1 Ca at 2.38 to 2.45 Å and 1 La at 2.42 to 2.56 Å"}, "shortest_distances_of_other_pairs_Å": {"Ca–Cr": 3.18, "Ca–W": 3.2, "La–Cr": 3.22, "La–W": 3.25, "Ca–La": 3.8, "Cr–W": 3.87}, "lowest_mixture_of_other_formulas": [{"formula": "LaCrO3", "space_group": "Pnma", "share_of_atoms": 0.5, "formation_energy_eV_per_atom": -3.199, "structure_is_from": "the Materials Project"}, {"formula": "CaWO4", "space_group": "I4_1/a", "share_of_atoms": 0.3, "formation_energy_eV_per_atom": -2.815, "structure_is_from": "the Materials Project"}, {"formula": "Ca3WO6", "space_group": "R-3", "share_of_atoms": 0.167, "formation_energy_eV_per_atom": -3.064, "structure_is_from": "the Materials Project"}, {"formula": "W", "share_of_atoms": 0.033}], "energy_above_that_mixture_meV_per_atom": 74}, "structure": {"cell": {"a": 5.516, "b": 5.611, "c": 9.573, "beta": 125.83}, "sites": [["Ca", "2a", 0, 0.2012, 0], ["La", "2a", 0.4799, 0.288, 0.5045], ["Cr", "2a", 0.7369, 0.2498, 0.2512], ["W", "2a", 0.2386, 0.2502, 0.7524], ["O", "2a", 0.0652, 0.0363, 0.2915], ["O", "2a", 0.3999, 0.4574, 0.2082], ["O", "2a", 0.4893, 0.0309, 0.707], ["O", "2a", 0.5773, 0.2659, 1.003], ["O", "2a", 0.909, 0.227, 0.4996], ["O", "2a", 0.9831, 0.4636, 0.7997]], "relaxed_in": "r²SCAN+U (U = 1 eV on Cr and 3 eV on W)", "before_relaxation": {"source": "a calculated one from the Alexandria database", "space_group": "Pc", "cell": {"a": 5.555, "b": 5.765, "c": 9.604, "beta": 124.84}, "sites": [["Ca", "2a", 0, 0.201, 0], ["La", "2a", 0.472, 0.2939, 0.4976], ["Cr", "2a", 0.7344, 0.2509, 0.2479], ["W", "2a", 0.2371, 0.2468, 0.7495], ["O", "2a", 0.0751, 0.0545, 0.2961], ["O", "2a", 0.3909, 0.4474, 0.1989], ["O", "2a", 0.4866, 0.0397, 0.7028], ["O", "2a", 0.5821, 0.2835, 0.9991], ["O", "2a", 0.896, 0.213, 0.4982], ["O", "2a", 0.9841, 0.4514, 0.796]]}}, "notes_on_the_results": {"notes": ["Through its 8 O, Ca shares faces with 1 Cr and 1 W, edges with 4 La, 2 Cr and 2 W, and corners with 4 Ca, 2 La, 1 Cr and 1 W. Through its 8 O, La shares faces with 1 Cr and 1 W, edges with 4 Ca, 2 Cr and 2 W, and corners with 2 Ca, 4 La, 1 Cr and 1 W. Through its 6 O, Cr shares faces with 1 Ca and 1 La, edges with 2 Ca and 2 La, and corners with 1 Ca, 1 La and 6 W. Through its 6 O, W shares faces with 1 Ca and 1 La, edges with 2 Ca and 2 La, and corners with 1 Ca, 1 La and 6 Cr.", "The Ca₃WO₆ in the mixture lies 8 meV per atom below a measured form, which is in space group P2_1/c (COD 1563081).", "The lowest calculated mixture of competing phases rests on the fitted energy of W, with which that metal's compounds are usually off by 0.1 eV for each of its atoms, and seldom by over 0.3. Alloys and other metal-rich compounds of W are left out in r²SCAN+U, and one of them might lower the mixture.", "In rougher runs, whose k-points may differ, another magnetic order lies only 2.5 meV per Cr or W atom above the one that is given, and has a gap in r²SCAN+U that is about 0.5 eV wider.", "Occupations of the d shells' natural orbitals, out of 1 for each spin, with U = 1 eV on Cr and 3 eV on W: Cr, majority 0.98 × 3, 0.29, 0.28 and minority 0.25, 0.23, 0.13, 0.11 × 2; W, majority 0.96, 0.95, 0.35, 0.31, 0.26 and minority 0.32, 0.30, 0.22, 0.19, 0.18.", "The electrons with a U may settle in several states, and this is the lowest that a search found in this cell.", "The band gap is indirect, from the zone-boundary point k = (0.5, 0.5, −0.5) to Γ. Both edges of the gap belong to the minority spin. The least direct gap within one spin lies at the zone-boundary point k = (0.5, 0.5, −0.5). Here k is in the reciprocal axes of the conventional cell."]}, "run_times": {"relaxation_and_ground_state": ["The learned potential PET-OMat, first guess at the structure, which DFT may not use (20 atoms): 13 s on 4 vCPUs (AMD EPYC).", "r²SCAN+U single point, 10 runs (20 atoms): from 19 s (36 k-points, light settings) to 87 s (36 k-points, spin-polarised, light settings) on 4 vCPUs (AMD EPYC), summing to 6.8 min.", "r²SCAN+U single point, 18 runs (spin-polarised): from 16 s (20 atoms, 36 k-points, light settings) to 51 s (20 atoms, 150 k-points) on 16 vCPUs (AMD EPYC), summing to 8.2 min.", "r²SCAN+U search for the lowest filling of the orbitals, 2 runs (20 atoms, 12 k-points, spin-polarised, light settings): 34 s to 5.3 min each on 4 vCPUs (AMD EPYC).", "r²SCAN+U relaxation, 5 runs (spin-polarised): from 36 s (20 atoms, 36 k-points, 10 steps) to 2.2 min (20 atoms, 150 k-points, 9 steps) on 16 vCPUs (AMD EPYC), summing to 7.6 min.", "r²SCAN+U single point with band energies, 4 runs (20 atoms, spin-polarised): from 17 s (24 k-points, bands at 18 k-points) to 52 s (150 k-points, bands at 93 k-points) on 16 vCPUs (AMD EPYC), summing to 2.5 min.", "r²SCAN+U+SOC single point with band energies (20 atoms, 24 k-points, bands at 18 k-points): 38 s on 16 vCPUs (AMD EPYC).", "Together these used 5.9 vCPU-hours."]}}